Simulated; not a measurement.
{"series": "β-Hydride elimination from NMe2 in Ta(NMe2)3Z (Z doubly bound), in the gas", "what_changes": "the ligand Z, which stays", "about": "These values are gathered from the members' own records, and the series may have further members that aren't given here. A pair of members is compared in the methods that have both. The methods disagree on it if two put it in opposite orders, each by more than any stated margin, and it's otherwise too close to tell if one is within that margin. Signs are counted likewise. A percentage is null where the mean size is within the margin. Agreement between methods doesn't show that they're right.", "quantities": [{"quantity": "the reaction's enthalpy at 298 K, in kJ/mol", "methods_and_checks": ["Single points, in Gaussian bases, on PBE0-D3(BJ) structures, with shared vibrational and spin–orbit terms. CCSD(T) is in a triple-zeta basis, with MP2's correction to quadruple zeta. A member may never have been made. The check that follows covers only the members that are marked as within it. On 16 measured enthalpies of reductive elimination (of H2, CH4, SiH4 or a halogen, mostly from groups 13 and 14), ωB97M-V is off by a mean of 11 kJ/mol (3.7%), and passes the marks that were set beforehand."], "members": [{"member": "TaO(NMe2)3 (Z = O)", "ωB97M-V": 183.0, "PBE0-D3(BJ)": 196.0, "r²SCAN-D4": 191.6, "ωB97M(2)": 186.9, "CCSD(T)": 184.1}, {"member": "Ta(NtBu)(NMe2)3 (Z = NtBu, tert-butylimido)", "ωB97M-V": 182.6, "PBE0-D3(BJ)": 194.5, "r²SCAN-D4": 190.1, "ωB97M(2)": 186.2, "CCSD(T)": 183.6}], "agreement": {"margin": 4.0, "all methods": {"on_each_member's_sign": {"agree": 2, "disagree": 0}, "on_each_pair's_order": {"agree": 0, "disagree": 0, "too_close_to_tell": 1}}, "PBE0-D3(BJ) against ωB97M-V": {"on_each_member's_sign": {"agree": 2, "disagree": 0}, "on_each_pair's_order": {"agree": 0, "disagree": 0, "too_close_to_tell": 1}, "mean_difference": 12.5, "mean_absolute_difference_as_percent_of_the_mean_size": 6.8, "mean_absolute_difference_in_changes_between_members_as_percent_of_their_mean_size": null}, "r²SCAN-D4 against ωB97M-V": {"on_each_member's_sign": {"agree": 2, "disagree": 0}, "on_each_pair's_order": {"agree": 0, "disagree": 0, "too_close_to_tell": 1}, "mean_difference": 8.05, "mean_absolute_difference_as_percent_of_the_mean_size": 4.4, "mean_absolute_difference_in_changes_between_members_as_percent_of_their_mean_size": null}, "ωB97M(2) against ωB97M-V": {"on_each_member's_sign": {"agree": 2, "disagree": 0}, "on_each_pair's_order": {"agree": 0, "disagree": 0, "too_close_to_tell": 1}, "mean_difference": 3.75, "mean_absolute_difference_as_percent_of_the_mean_size": 2.1, "mean_absolute_difference_in_changes_between_members_as_percent_of_their_mean_size": null}, "CCSD(T) against ωB97M-V": {"on_each_member's_sign": {"agree": 2, "disagree": 0}, "on_each_pair's_order": {"agree": 0, "disagree": 0, "too_close_to_tell": 1}, "mean_difference": 1.05, "mean_absolute_difference_as_percent_of_the_mean_size": 0.6, "mean_absolute_difference_in_changes_between_members_as_percent_of_their_mean_size": null}}}, {"quantity": "the saddle point's enthalpy over the separate reactants at 298 K, in kJ/mol", "methods_and_checks": ["Single points, in Gaussian bases, on PBE0-D3(BJ) structures, with shared vibrational and spin–orbit terms. CCSD(T) is in a triple-zeta basis, with MP2's correction to quadruple zeta. A member may never have been made. The check that follows covers only the members that are marked as within it. A check on 9 measured activation energies (of β-hydride elimination from alkyls of B, Al and Ga, and of the decay of SiH4, Si2H6 and GeH4) missed its marks, as only 5 gave a saddle in PBE0. With ωB97M-V added for such saddles, 9 of the same cases give one, and ωB97M-V is off by a mean of 10 kJ/mol (6.3%), and most on Si2H6, whose saddle lies under its products. Its changes between like molecules are 83% off, and too few are clear for a verdict."], "members": [{"member": "TaO(NMe2)3 (Z = O)", "ωB97M-V": 193.5, "PBE0-D3(BJ)": 201.5, "r²SCAN-D4": 190.7, "ωB97M(2)": 193.7, "CCSD(T)": 193.5}, {"member": "Ta(NtBu)(NMe2)3 (Z = NtBu, tert-butylimido)", "ωB97M-V": 186.7, "PBE0-D3(BJ)": 189.4, "r²SCAN-D4": 178.4, "ωB97M(2)": 181.4, "CCSD(T)": 180.9}], "agreement": {"margin": 4.0, "all methods": {"on_each_member's_sign": {"agree": 2, "disagree": 0}, "on_each_pair's_order": {"agree": 1, "disagree": 0}}, "PBE0-D3(BJ) against ωB97M-V": {"on_each_member's_sign": {"agree": 2, "disagree": 0}, "on_each_pair's_order": {"agree": 1, "disagree": 0}, "mean_difference": 5.35, "mean_absolute_difference_as_percent_of_the_mean_size": 2.8, "mean_absolute_difference_in_changes_between_members_as_percent_of_their_mean_size": 77.9}, "r²SCAN-D4 against ωB97M-V": {"on_each_member's_sign": {"agree": 2, "disagree": 0}, "on_each_pair's_order": {"agree": 1, "disagree": 0}, "mean_difference": -5.55, "mean_absolute_difference_as_percent_of_the_mean_size": 2.9, "mean_absolute_difference_in_changes_between_members_as_percent_of_their_mean_size": 80.9}, "ωB97M(2) against ωB97M-V": {"on_each_member's_sign": {"agree": 2, "disagree": 0}, "on_each_pair's_order": {"agree": 1, "disagree": 0}, "mean_difference": -2.55, "mean_absolute_difference_as_percent_of_the_mean_size": 1.4, "mean_absolute_difference_in_changes_between_members_as_percent_of_their_mean_size": 80.9}, "CCSD(T) against ωB97M-V": {"on_each_member's_sign": {"agree": 2, "disagree": 0}, "on_each_pair's_order": {"agree": 1, "disagree": 0}, "mean_difference": -2.9, "mean_absolute_difference_as_percent_of_the_mean_size": 1.5, "mean_absolute_difference_in_changes_between_members_as_percent_of_their_mean_size": 85.3}}}]}